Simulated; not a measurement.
{"formula": "Hf6MnP2", "space_group": "P-62m", "property": "plasma frequency and Fermi velocity", "method": {"name": "r²SCAN", "program": "The DFT code and BoltzTraP2 26.3.1", "known_error": "In our tests on 28 metals, its plasma frequencies missed the measured ones by 13% in the median and were mostly too high, most of all in the magnets Fe and FeSn, at 1.7 and 2.6 times the measured."}, "notes": ["BoltzTraP2 interpolated the bands from 285 irreducible k-points. The sums over the Fermi surface are at 300 K, without spin–orbit coupling. The plasma frequency is Drude's, unscreened. All electrons are taken to have one mean free path λ, which isn't calculated. Correlations that make electrons heavier are left out.", "These are the figures of the magnetic order that is given, and can change much with that order.", "The remaining notes are on the crystal's structure and ground state.", "r²SCAN can give a metal moments that are too large, or that the real one lacks, and can choose the wrong order."], "values": {"plasma_frequency_eV": 2.3, "rms_fermi_velocity_1e5_m_per_s": 2.72, "resistivity_times_mean_free_path_1e-16_ohm_m2": 26.5, "lowest_plasma_frequency_eV": 1.51, "highest_plasma_frequency_eV": 3.37, "resistivity_times_mean_free_path_along_best_axis_1e-16_ohm_m2": 12.5, "resistivity_times_mean_free_path_along_worst_axis_1e-16_ohm_m2": 60.7}, "structure": {"cell": {"a": 7.247, "c": 3.6}, "sites": [["Hf", "3f", 0.4131, 0, 0], ["Hf", "3g", 0.7472, 0, 0.5], ["Mn", "1a", 0, 0, 0], ["P", "2d", "1/3", "2/3", 0.5]], "relaxed_in": "r²SCAN", "starting_structure": "a calculated one from the Alexandria database"}, "ground_state": {"method": "r²SCAN", "program": "dft", "energy_above_hull_meV_per_atom": 91, "magnetic_order": "antiferromagnetic"}, "notes_on_the_results": {"notes": ["The plasma frequency is 1.51 eV in the ab plane and 3.37 along c, with a root mean square of 2.30. On their own k-mesh, these sums have 0.50 states per eV and atom at the Fermi level.", "The resistivity times λ is 60.7 × 10⁻¹⁶ Ω m² in the ab plane and 12.5 along c, with a harmonic mean of 26.5."]}, "run_times": {"this_property": ["r²SCAN single point with band energies, 5 runs (18 atoms, 336 k-points, spin-polarised): from 91 s (bands at 54 k-points) to 6.5 min (bands at 320 k-points) on 16 vCPUs, summing to 19 min.", "BoltzTraP2, band interpolation and Boltzmann transport, 3 runs (18 atoms, 20 bands): from 5 s (132 irreducible k-points) to 6 s (54 irreducible k-points) on 4 vCPUs (Intel Xeon), summing to 16 s.", "Together these used 5.1 vCPU-hours."]}}